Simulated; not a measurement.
{"formula": "CdIn2SnAs4", "space_group": "I-42m", "property": "phonon spectrum", "method": {"name": "harmonic phonons by finite displacements in r²SCAN+rVV10", "program": "The DFT code for the forces and phonopy 4.13 for the interpolation, with our own scripts for the force constants and sums", "known_error": "In our tests on crystals that r²SCAN makes metals without moments, the entropy at 298 K was typically 2% from the measured one and at worst 13% too low (13 crystals), the highest optical frequency at Γ, without any longitudinal shift, typically 4% and at worst 14% (14), and the zone's boundary wasn't tested."}, "notes": ["The force constants are from frozen waves at 4 distinct wavevectors, on a superlattice that is at least 12 Å across.", "The electrons are smeared by 0.15 eV, which weakens any anomaly that comes from the Fermi surface.", "The sums over the modes are given whether or not the crystal survives to each temperature, and leave out anharmonicity, thermal expansion and the electrons' part.", "The k-points can move a metal's low modes far: in our tests a denser mesh raised one by half in one metal, and made a large imaginary one real in another.", "An instability that the Fermi surface causes between the calculated wavevectors could be missed, as could a weak one to a uniform strain.", "The Debye temperature is that of a Debye spectrum with the same mean frequency, and can lie far from the usual one, which rests on the sound waves.", "The dispersion's lines are in the reciprocal axes of the conventional cell, and run from Γ up to the wave that doubles the primitive cell. A point with * is interpolated, which is least sure for the lowest branches, and can make a real mode imaginary.", "Wavevectors q are in the reciprocal axes of the conventional cell.", "The values leave out spin–orbit coupling."], "caution": "Some of these results are doubtful; see the notes after them.", "structure": {"cell": {"a": 6.101, "c": 12.059}, "sites": [["Cd", "2a", 0, 0, 0], ["In", "4d", 0, 0.5, 0.25], ["Sn", "2b", 0, 0, 0.5], ["As", "8i", 0.248, 0.248, 0.3757]], "relaxed_in": "r²SCAN+rVV10", "starting_structure": "a calculated one, made by putting other elements into a structure from the Materials Project or the Crystallography Open Database and relaxing it with the learned potential PET-OMat"}, "values": {"has_imaginary_modes": false, "highest_frequency_cm-1": 232, "optical_frequencies_at_gamma_cm-1": [47, 47, 63, 63, 76, 76, 142, 142, 165, 181, 183, 197, 204, 204, 204, 214, 214, 224, 224, 227, 229], "frequencies_at_zone_boundary_cm-1": {"q = (1/2, 1/2, 0)": [40, 40, 40, 41, 48, 49, 69, 71, 121, 123, 145, 150, 187, 196, 198, 203, 208, 209, 211, 216, 223, 225, 225, 230], "q = (0, 0, 1)": [43, 43, 47, 47, 50, 50, 52, 52, 101, 102, 159, 159, 197, 199, 200, 203, 203, 213, 213, 214, 224, 226, 226, 232], "q = (1/2, 0, 1/2)": [46, 47, 52, 57, 58, 62, 74, 76, 105, 106, 137, 138, 183, 186, 199, 203, 205, 209, 213, 223, 226, 227, 231, 232]}, "dispersion_cm-1": {"(ζ, 0, 0)": {"ζ = 0": [0, 0, 0, 47, 47, 63, 63, 76, 76, 142, 142, 165, 181, 183, 197, 204, 204, 204, 214, 214, 225, 225, 227, 229], "ζ = 1/4*": [29, 35, 49, 51, 52, 58, 64, 76, 76, 137, 137, 157, 182, 187, 192, 203, 205, 205, 214, 220, 223, 227, 228, 230], "ζ = 1/2*": [46, 49, 52, 53, 56, 70, 71, 74, 99, 121, 123, 146, 179, 191, 199, 204, 206, 207, 214, 223, 225, 226, 231, 231], "ζ = 3/4*": [47, 48, 50, 54, 55, 57, 59, 61, 105, 106, 138, 153, 185, 196, 201, 204, 211, 212, 214, 219, 222, 225, 229, 231], "ζ = 1": [43, 43, 47, 47, 50, 50, 52, 52, 101, 102, 159, 159, 197, 199, 200, 203, 203, 213, 213, 214, 224, 226, 226, 232]}, "(ζ, ζ, 0)": {"ζ = 0": [0, 0, 0, 47, 47, 63, 63, 76, 76, 142, 142, 165, 181, 183, 197, 204, 204, 204, 214, 214, 225, 225, 227, 229], "ζ = 1/8*": [22, 23, 38, 47, 52, 59, 62, 76, 76, 140, 140, 161, 182, 185, 193, 203, 203, 205, 214, 217, 224, 225, 227, 230], "ζ = 1/4*": [38, 44, 46, 48, 53, 66, 69, 72, 73, 138, 139, 153, 181, 190, 195, 203, 204, 205, 214, 221, 224, 226, 227, 230], "ζ = 3/8*": [42, 42, 45, 49, 50, 53, 63, 73, 100, 137, 142, 148, 183, 194, 199, 201, 206, 206, 213, 220, 223, 225, 226, 230], "ζ = 1/2": [40, 40, 40, 41, 48, 49, 69, 71, 121, 123, 145, 150, 187, 196, 198, 203, 208, 209, 211, 216, 223, 225, 225, 230]}, "(0, 0, ζ)": {"ζ = 0": [0, 0, 0, 47, 47, 63, 63, 76, 76, 142, 142, 165, 181, 183, 197, 204, 204, 204, 214, 214, 225, 225, 227, 229], "ζ = 1/4*": [12, 12, 26, 48, 48, 61, 62, 73, 73, 146, 146, 158, 182, 184, 201, 203, 203, 207, 214, 214, 225, 225, 226, 229], "ζ = 1/2*": [24, 24, 49, 49, 51, 57, 59, 64, 64, 143, 152, 152, 187, 189, 203, 203, 204, 214, 214, 215, 222, 225, 225, 229], "ζ = 3/4*": [37, 37, 48, 48, 52, 52, 57, 57, 78, 123, 157, 157, 192, 195, 203, 203, 203, 213, 213, 217, 221, 226, 226, 231], "ζ = 1": [43, 43, 47, 47, 50, 50, 52, 52, 101, 102, 159, 159, 197, 199, 200, 203, 203, 213, 213, 214, 224, 226, 226, 232]}}, "density_of_states": {"bin_width_cm-1": 20, "percent_of_modes": [0, 2, 21, 11, 1, 2, 7, 5, 0, 11, 19, 19]}, "mean_frequency_cm-1": 145, "mean_frequency_by_element_cm-1": {"Cd": 100, "In": 119, "Sn": 135, "As": 171}, "debye_temperature_of_the_mean_frequency_K": 277, "widest_gap_cm-1": 14, "branch_groups": [{"branches": 12, "range_cm-1": [0, 165], "kinetic_energy_percent": {"In": 35, "As": 28, "Cd": 20, "Sn": 16}}, {"branches": 12, "range_cm-1": [179, 232], "kinetic_energy_percent": {"As": 72, "In": 15}}], "zero_point_energy_meV_per_atom": 26.9, "vibrational_free_energy_meV_per_atom": {"50 K": 26, "100 K": 20, "200 K": -4, "298 K": -39, "600 K": -190, "1000 K": -450}, "vibrational_entropy_J_per_K_mol_atoms": {"50 K": 6.5, "100 K": 15.7, "200 K": 29.7, "298 K": 38.9, "600 K": 55.9, "1000 K": 68.5}, "isochoric_heat_capacity_J_per_K_mol_atoms": {"50 K": 9.5, "100 K": 17.2, "200 K": 22.4, "298 K": 23.7, "600 K": 24.6, "1000 K": 24.8}, "isochoric_specific_heat_at_298_K_J_per_g_K": 0.25, "mean_on_site_force_constant_N_per_m": {"Cd": 90, "In": 128, "Sn": 165, "As": 148}, "rms_displacement_along_one_axis_at_298_K_Å": {"Cd": 0.13, "In": 0.114, "Sn": 0.103, "As": 0.105}, "rms_displacement_along_one_axis_at_0_K_Å": {"Cd": 0.046, "In": 0.042, "Sn": 0.039, "As": 0.043}, "rms_displacement_by_axis_at_298_K_Å": {"Cd": {"c": 0.132, "perpendicular to c": 0.129}, "In": {"c": 0.115, "perpendicular to c": 0.114}, "Sn": {"c": 0.1, "perpendicular to c": 0.104}, "As": {"c": 0.106, "perpendicular to c": 0.105}}}, "ground_state": {"method": "r²SCAN+rVV10", "program": "dft", "energy_above_hull_meV_per_atom": 1, "magnetic_order": "none"}, "notes_on_the_results": {"notes": ["The zone's boundary is listed only where a wave doubles the cell. The softest mode there has 42% of its kinetic energy on In, 35% on As and 14% on Cd.", "It's calculated as a metal, without LO–TO splitting, so if the real crystal has a gap, the top of each band of modes may be too low.", "The remaining notes are on the crystal's structure and ground state.", "The ground state's bands, in r²SCAN+rVV10, touch or overlap only slightly, and that functional can close a real gap."]}, "run_times": {"this_property": ["r²SCAN+rVV10 single point (8 atoms, 8×8×8 k-mesh): 60 s on 4 vCPUs (AMD EPYC).", "r²SCAN+rVV10 single point, 34 runs: from 27 s (8 atoms, 8×8×8 k-mesh) to 81 s (16 atoms, 256 k-points) on 16 vCPUs (AMD EPYC), summing to 31 min.", "phonopy, phonon spectrum and thermal properties from given force constants (8 atoms): 2 s on 4 vCPUs (Intel Xeon).", "phonopy, phonon density of states from given force constants (8 atoms): 1 s on 4 vCPUs (Intel Xeon).", "phonopy, phonon dispersion from given force constants (8 atoms): 1 s on 4 vCPUs (Intel Xeon).", "Together these used 8.4 vCPU-hours."]}}